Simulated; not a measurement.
{"formula": "BaYGa", "space_group": "P4/nmm", "property": "optical response and colour of a metal", "method": {"name": "r²SCAN", "program": "dft", "known_error": "In our tests on 21 metals, its reflectance near 633 nm missed the measured one by 4 percentage points in the median, but by 19 to 28 in copper, TiN and AuAl₂, and in an earlier test by 38 in VN."}, "notes": ["The spectrum is that of independent particles, without local fields or spin–orbit coupling. The free electrons' damping isn't calculated, but taken as 0.1 eV. The transitions between bands are smeared by 0.1 eV, and their lifetimes, which would smooth peaks and dips, are left out.", "A reflectance is a flat surface's at normal incidence, and the colour is that of its mirror reflection in daylight. They and ε are means over polarisations. The film is free-standing and has that mean ε, and the sunlight is AM1.5G. The sphere is far smaller than the wavelength, and a value for a range is a mean over photon energy. The dip is the lowest clear local minimum from 390 to 750 nm, and its place is only rough."], "caution": "Some of these results are doubtful; see the notes after them.", "values": {"unscreened_plasma_energy_of_free_electrons_eV": null, "polarisation_of_plasmon_and_onset": "none, as they are those of the mean ε", "lowest_plasmon_eV": null, "interband_onset_eV": null, "reflectance_percent": {"450 nm": 51, "550 nm": 51, "633 nm": 50, "650 nm": 48}, "permittivity_at_633_nm": {"ε1": 8.3, "ε2": 21}, "dip_in_reflectance": {"wavelength_nm": 400, "reflectance_percent": 43}, "interband_ε2": {"0.5 eV": 18, "0.75 eV": 15, "1 eV": 23, "1.25 eV": 19, "1.5 eV": 15, "2 eV": 21, "3 eV": 9.8, "5 eV": 4.8}, "colour_CIELAB": {"L*": 77, "a*": -1, "b*": 1, "C*": 2}, "sunlight_absorbed_by_an_opaque_piece_percent": 52, "daylight_through_a_10_nm_film_percent": 24, "width_of_hyperbolic_range_eV": 0.0, "absorption_of_a_small_sphere_in_water_um2_per_um3": {"400 to 700 nm": 17, "700 to 1350 nm": 5.2}, "mean_interband_ε2_from_800_to_2500_nm": 18}, "structure": {"origin_choice": 2, "cell": {"a": 5.209, "c": 7.674}, "sites": [["Ba", "2c", 0.25, 0.25, 0.3756], ["Y", "2a", 0.75, 0.25, 0], ["Ga", "2c", 0.25, 0.25, 0.8076]], "relaxed_in": "r²SCAN", "starting_structure": "a guess, made by putting other elements into a known structure and scaling its cell"}, "ground_state": {"method": "r²SCAN", "program": "dft", "energy_above_hull_meV_per_atom": 51, "magnetic_order": "none"}, "notes_on_the_results": {"notes": ["In this method it is a semimetal, whose few free carriers depend on how the Fermi level is smeared. Their plasma energy comes out about 0.9 eV (0.8 across c and 1.0 along c), which is too rough to count as a value, and the plasmon gets none either.", "Up to 8 eV, the mean ε₂ of the transitions between bands has local peaks of 23 at 1.0 eV, 21 at 2.0 eV and 4.9 at 4.8 eV. It is already over 1 at 0.3 eV, the lowest energy that is looked at, so no onset is given.", "At 633 nm, depending on the polarisation, it reflects 47% across c and 55% along c, a contrast of 7 points by the unrounded values.", "Between 0.5 and 5 eV, a small sphere of it in water absorbs with its most prominent peak at 4.20 eV, where its cross-section for each volume is 126 μm² per μm³ and ε is −2.9 + 3.0i for the polarisation that absorbs most. The sphere's plasmon needs ε₁ near −3.5 and a small ε₂.", "From 4.33 eV to 4.59 eV, ε₁ is negative for one polarisation and positive for another, and that is the widest of several such stretches. But to count as hyperbolic it has to be larger in size than ε₂ in both, and no such range is 0.05 eV wide. Within that stretch it comes nearest at 4.44 eV, where ε is −0.90 + 2.9i across c and 0.92 + 4.5i along c."]}, "run_times": {"this_property": ["r²SCAN single point with independent-particle optics (6 atoms, 294 k-points, 147-point k-mesh for the optics, 111 bands, k·p interpolation between the k-points): 49 s on 4 vCPUs (AMD EPYC)."]}}